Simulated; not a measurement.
{"formula": "TlCr5Se8", "space_group": "Cm", "property": "relaxed structure and ground state", "method": {"name": "rVV10", "program": "VASP 6.6.1", "in_general": "The crystal is relaxed with density functional theory in VASP, a plane-wave PAW code, using rVV10, a nonlocal van der Waals functional, with spin. DFT starts from a learned potential's guess (PET-MAD or PET-OMat) where that lies near the starting structure, and from the starting structure too where the guess goes far. A few collinear magnetic orders are tried wherever a moment survives, and the relaxation keeps the starting symmetry unless such an order lowers it. All this is at 0 K, for perfectly ordered crystals, without zero-point energy, spin–orbit coupling or a Hubbard U. VASP gives the energies, forces and stresses, and our own optimiser moves the atoms and the cell, with the stress corrected for the finite cutoff.", "caveats": ["Spin–orbit coupling, which is left out, may narrow or close this gap. In our tests on 202 insulators with thallium, pooled over methods from PBE and r²SCAN to hybrids and G₀W₀, it took 0.15 eV off the gap in the median, and up to 1.0.", "This functional's exchange is a GGA's, which makes a magnetic insulator's gap far too narrow, or closes it. In our test rev-vdW-DF2 gave NiCl₂ 1.0 eV, where HSE06 gave 4.2."]}, "notes": ["This functional's exchange is a GGA's, which makes a magnetic insulator's gap far too narrow, or closes it. In our test rev-vdW-DF2 gave NiCl₂ 1.0 eV, where HSE06 gave 4.2."], "values": {"volume_Å3_per_atom": 21.52, "density_g_per_cm3": 6.04, "formation_energy_eV_per_atom": -0.48, "band_gap_eV": 0.49, "least_direct_gap_eV": 0.68, "magnetic_order": "ferrimagnetic", "net_spin_moment_μB_per_formula_unit": 3.0, "largest_atomic_spin_moment_μB": 2.68}, "structure": {"cell": {"a": 18.92, "b": 3.696, "c": 8.909, "beta": 104.79}, "sites": [["Tl", "2a", 0, 0, 0], ["Cr", "2a", 0.1535, 0, 0.4838], ["Cr", "2a", 0.1996, 0, 0.8309], ["Cr", "2a", 0.4895, 0, 0.4966], ["Cr", "2a", 0.7877, 0, 0.1593], ["Cr", "2a", 0.8394, 0, 0.511], ["Se", "2a", 0.066, 0, 0.6561], ["Se", "2a", 0.2554, 0, 0.3385], ["Se", "2a", 0.3265, 0, 0.0042], ["Se", "2a", 0.4074, 0, 0.6791], ["Se", "2a", 0.5805, 0, 0.3251], ["Se", "2a", 0.6602, 0, 0.9862], ["Se", "2a", 0.736, 0, 0.6565], ["Se", "2a", 0.9215, 0, 0.3263]], "relaxed_in": "rVV10", "starting_structure": "a measured one from the Crystallography Open Database", "before_relaxation": {"space_group": "C2/m", "cell": {"a": 18.699, "b": 3.594, "c": 8.942, "beta": 104.7}, "sites": [["Tl", "2a", 0, 0, 0], ["Cr", "2d", 0, 0.5, 0.5], ["Cr", "4i", 0.1571, 0, 0.4819], ["Cr", "4i", 0.2046, 0, 0.8336], ["Se", "4i", 0.0738, 0, 0.6613], ["Se", "4i", 0.2604, 0, 0.3425], ["Se", "4i", 0.3319, 0, 0.007], ["Se", "4i", 0.415, 0, 0.6789]]}}, "measured": ["Measured at an unlisted temperature, in space group C2/m: a = 18.699 Å, b = 3.594 Å, c = 8.942 Å and β = 104.70° (Klepp and Boller, Journal of Solid State Chemistry 48, 388, 1983; COD 1536714). The relaxed volume is 3.6% larger. The relaxed crystal is less symmetric than the measured one: its cell's shape differs by strains of up to 1.6%, and its atoms are displaced by up to 0.10 Å."], "notes_on_the_results": {"notes": ["Relaxed TlCr₅Se₈: space group Cm, 14 atoms in the primitive cell, 21.52 Å³ per atom, 6.04 g/cm³", "The crystal began in space group C2/m with 14 atoms in the primitive cell, and lost some of that symmetry.", "Neighbours: Tl has 10 Se at 3.45 to 3.78 Å and 2 Tl at 3.70 Å. Cr1, Cr2, Cr4 and Cr5 have 6 Se at 2.50 to 2.66 Å and 1 Cr at 2.99 to 3.03 Å [CrSe₆ octahedron, angles 83 to 95°]. Cr3 has 6 Se at 2.52 to 2.58 Å [CrSe₆ octahedron, angles 86 to 95°]. Se1 and Se8 have 4 Cr at 2.53 to 2.61 Å and 1 Tl at 3.59 Å. Se2 and Se7 have 5 Cr at 2.58 to 2.66 Å. Se3, Se4, Se5 and Se6 have 3 Cr at 2.50 to 2.58 Å and 2 Tl at 3.45 to 3.78 Å.", "Formation energy: −0.480 eV per atom, from hcp Tl (space group P6_3/mmc), antiferromagnetic bcc Cr (space group Im-3m) and trigonal Se (space group P3_121).", "Magnetism: undecided, since the lowest states are too close to rank with confidence. One has opposed spins and no net moment, and the results here are for another, which is ferrimagnetic, with a net moment of 3.00 μB per formula unit (μ₀M = 0.116 T). Spins are opposed in all of the Cr1–Cr2 pairs at 2.99 Å and in all of the Cr4–Cr5 pairs at 3.03 Å. The moments within atomic spheres, whose radii are about 0.4 of each atom's shortest bond and so grow with it, are Cr3 2.64, Cr1 2.68, Cr5 −2.58, Cr2 −2.57, Cr4 2.60, Se1 −0.05, Se3 −0.03, Se5 −0.08 μB.", "No state is clearly lower than this one, of those found from 32 collinear starts. On the structure relaxed from parallel spins, rougher runs with fewer k-points give the states these energies in meV per Cr, by the share of Cr–Cr pairs that are opposed: all at 3.17 Å, 2/3 at 3.58 Å, all at 3.91 Å, none at 4.66 Å, none at 4.70 Å and all at 4.87 Å, −7.2; this order (all at 3.17 Å, 2/3 at 3.58 Å, all at 3.91 Å, half at 4.66 Å, none at 4.70 Å and all at 4.87 Å), −6.7; all at 3.17 Å, 2/3 at 3.58 Å, none at 3.91 Å, none at 4.66 Å, all at 4.70 Å and all at 4.87 Å, −4.6; all at 3.17 Å, none at 3.58 Å, all at 3.91 Å, all at 4.66 Å, none at 4.70 Å and all at 4.87 Å, −4.5; parallel, 0. With each relaxed and with the full k-points, this state lies 28 meV per Cr below parallel spins. The gap depends on the order: in rVV10 and on the same k-points, the other state, with opposed spins and no net moment, has a gap that is 0.28 eV narrower. The list leaves out further states, from −4.1 up. In the list, the state at 0 is a metal.", "This order ends lower than in the list, after a relaxation that strains the crystal by up to 1.8% and shifts atoms by up to 0.15 Å.", "Band gap (rVV10): 0.49 eV, indirect, from a point near k = (0, 0.13, 0.5) to a point near k = (1, 0.47, −0.5). Both edges belong to the majority spin. The least direct gap within one spin is 0.68 eV, at a point near k = (0, 0.16, 0.5). Spin–orbit coupling, which is left out, may narrow or close this gap. In our tests on 202 insulators with thallium, pooled over methods from PBE and r²SCAN to hybrids and G₀W₀, it took 0.15 eV off the gap in the median, and up to 1.0. Here k is in the reciprocal axes of the conventional cell."]}, "run_times": {"this_calculation": ["VASP, rVV10 single point, 17 runs (14 atoms): from 74 s (25 k-points, spin-polarised, light settings) to 4.4 min (96 k-points, spin-polarised, light settings) on 16 vCPUs, summing to 57 min.", "VASP, rVV10 single point, 21 runs (28 atoms, spin-polarised, light settings): from 3.4 min (54 k-points) to 12 min (60 k-points) on 32 vCPUs, summing to 3.0 h.", "The learned potential PET-OMat, finite-difference Hessian to precondition DFT's relaxation, 10 runs: from 9 s (14 atoms) to 12 s (28 atoms) on 4 vCPUs (AMD EPYC), summing to 1.7 min.", "VASP, rVV10 relaxation, 4 runs (14 atoms, spin-polarised): from 13 min (40 k-points, 4 steps) to 31 min (192 k-points, 3 steps) on 16 vCPUs, summing to 89 min.", "VASP, rVV10 relaxation, 6 runs (28 atoms, spin-polarised): from 25 min (96 k-points, 3 steps) to 93 min (18 k-points, 6 steps) on 32 vCPUs (AMD EPYC), summing to 5.4 h.", "VASP, rVV10 single point with band energies (14 atoms, 192 k-points, bands at 273 k-points, spin-polarised): 40 min on 16 vCPUs (AMD EPYC).", "Together these used 320 vCPU-hours."]}}